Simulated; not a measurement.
{"formula": "CuInO2", "space_group": "R-3m", "property": "point defect", "of": {"defect": "N on O's site"}, "method": {"name": "HSE06 supercell at one k-point, with the atoms held where r²SCAN left them after a search in PBEsol, and corrected for its size", "program": "VASP 6.6.1, with our DFT code for the band gap and the permittivities, and pydefect 0.10.1 for the correction", "known_error": "Only two deep acceptors' levels were checked, which were 0.06 and 0.13 eV deeper than measured."}, "notes": ["Charges from +1 to −1 were calculated, in a supercell of 64 atoms whose images lie 9.6 Å apart. There, at one mean-value k-point, away from Γ, VASP relaxed six defect structures with PBEsol, and then, with r²SCAN, the best at each charge that the defect held. A relaxation stops, often at its first step in the second functional, once it is predicted to gain under 4 meV more in the first or 8 meV in the second, and that gain is counted. One that runs out of steps may have up to 50 meV left. The size correction (after Kumagai and Oba) uses a static permittivity of 6.7 to 9.0 by axis.", "Only the nearest neighbours are listed, so longer bonds may be left out.", "The remaining notes are on the crystal's structure and ground state.", "r²SCAN binds monovalent Cu in oxides too weakly against divalent Cu and the metal, by about 0.1 eV for each Cu atom in our test against measurement. So it makes Cu₂O unstable against CuO and Cu, though the real one is stable.", "r²SCAN puts Cu's and Ag's filled d levels too high, so such a compound's gap is typically 0.8 to 1.5 eV too narrow, and can close."], "caution": "Some of these results are doubtful; see the notes after them.", "values": {"host_band_gap_eV": 1.69, "stable_charges": [0, -1], "transition_levels": [{"charges": "0/-1", "above_valence_band_eV": null, "below_conduction_band_eV": null}]}, "structure": {"cell": {"a": 3.307, "c": 17.318}, "sites": [["Cu", "3a", 0, 0, 0], ["In", "3b", 0, 0, 0.5], ["O", "6c", 0, 0, 0.1056]], "relaxed_in": "r²SCAN", "starting_structure": "a measured one from the Crystallography Open Database"}, "ground_state": {"method": "r²SCAN", "program": "our DFT code", "energy_above_hull_meV_per_atom": 21, "magnetic_order": "none"}, "notes_on_the_results": {"notes": ["VASP then ran HSE06 on two of the defect's structures and on the perfect cell, with the atoms held. Those are the states that were stable in r²SCAN or might become so, and the hybrid hasn't tested any other charge. The valence-band top is the perfect cell's highest level, moved by r²SCAN's step from its k-point to the true top, and the gap of 1.7 eV is HSE06's by our DFT code.", "A carrier that is widely spread in r²SCAN isn't shown to be localised in the hybrid. In so small a cell its exchange with itself and the size correction then make its level too deep, so that isn't settled. In our tests such acceptors came out 0.15 to 0.35 eV deeper than measured.", "As the Fermi level rises through the gap, the defect's charge goes from 0 to −1. (0/−1) isn't settled, and came out 0.57 eV above the valence-band top and 1.11 eV below the conduction-band bottom. No positive state was found to be stable in the gap.", "Counting from the valence-band top, the study from r²SCAN's energies, in the same gap, has (0/−1) not settled.", "At a charge of −1, it has 1 Cu at 1.80 Å and 3 In at 2.13 Å, where O had 1 Cu at 1.83 Å and 3 In at 2.18 Å. At a charge of 0, with one unpaired electron and 42% of the atoms' spin on one Cu, it has 1 Cu at 1.80 Å and 3 In at 2.15 Å, where O had 1 Cu at 1.83 Å and 3 In at 2.18 Å."]}, "run_times": {"this_property": ["Our DFT code, r²SCAN single point (4 atoms, 196 k-points): 5 s on 4 vCPUs (AMD EPYC).", "Our DFT code, HSE06 single point with band energies (4 atoms, 256 k-points, bands at 2 k-points): 20 s on 16 vCPUs (AMD EPYC).", "Our DFT code, r²SCAN single point with band energies (4 atoms, 432 k-points, bands at 4 k-points): 5 s on 4 vCPUs (AMD EPYC).", "Our DFT code, r²SCAN DFPT Γ-point phonons, permittivity and Born charges with their ground state (4 atoms, 500 k-points, further k-points of its own for the field's response): 23 s on 16 vCPUs (AMD EPYC).", "pydefect, finite-size charge corrections, 11 runs: 2 to 4 s each on 4 vCPUs (AMD EPYC), summing to 25 s.", "Its runs, timed or not, include those on the perfect crystal, and the semilocal search for the defect's structures."]}}